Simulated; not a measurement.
{"material": "amorphous SiO₂/largely crystalline HfO₂ with an oxide layer of 50% Pm and 50% Sm, at 10.9×10¹⁴ cations/cm²", "family": "thinner and thicker dipole layers between amorphous silica and largely crystalline hafnia", "design": {"dopant": "Pm", "codopant": "Sm", "share": 50, "cations": 12}, "added_cations_1e14_per_cm2": {"Pm": 5.44, "Sm": 5.44}, "method": "Learned potentials made this structure. NEP89 quenched the two films, and PET-MAD relaxed them, and then, with every mass set to 25 u, melted the middle of the stack at 5000 K, held it at 3200 K for 4.5 ps, cooled it to 1400 K in 9 ps and then to 100 K, and relaxed it. r²SCAN in our DFT code at 500 eV (PAW, Γ point, dipole correction) then relaxed it for up to 12 steps, towards 0.12 eV/Å. Atoms tagged 0 stayed where the potentials put them, and those tagged 2 moved as one body. The undoped stacks' and crystalline oxides' values were calculated beforehand in our DFT code, with the same PAW files. A threshold shift is the vacuum step of a blank, which is the same stack with a layer of HfO₂, less this stack's. The learned potential is poor for open 4f shells, so it melted La in place of Pm, and only the DFT relaxation tells the two apart. There Pm is trivalent, with its 4f electrons held in the core, so their levels are left out of the gap. The learned potential is poor for open 4f shells, so it melted Y in place of Sm, and only the DFT relaxation tells the two apart. There Sm is trivalent, with its 4f electrons held in the core, so their levels are left out of the gap. The blank's layer has as many cations as this one. What HSE06 adds to the blank is taken from a blank with eight. No cell was tested for whether bonds still join the silica to the hafnia.", "check_against_measurements": "At this dose the method failed its check. With La, Al and Y, mean shifts from the blank were 0.37 V off, where predicting no shift gives 0.29, though the three came out in the measured order. From the stack with no layer, which wasn't the check's zero, they were 0.20 V off. The measured values were interpolated or scaled from other doses, and the other elements and quantities are unchecked at this one. No measured shift was compared for Pm. No measured shift was compared for Sm.", "limits": "There is no silicon channel, gate metal or fixed charge, and the layer was put at the interface by hand. The potentials have no explicit long-range electrostatics. PET-MAD's energies favour large dipoles more than r²SCAN's do, so it probably exaggerates differences between layers. The slab's free faces can set its gap. The melt's height is fixed by an assumed volume for each oxide, which the added thickness mostly repeats.", "note": "This is one small glass. Its step scatters from glass to glass by 0.6 to 1.2 V, depending on the layer, so only the mean of many is a prediction. A state's shares are as our DFT code divides it among the atoms, and another division would give other shares.", "caution": "Some of these results are doubtful; see the notes after them.", "zero_of_the_shifts": "The blank only adds HfO₂ to HfO₂, which should shift nothing, yet its vacuum step lies 0.41 ± 0.05 V from that of the stack with no layer, for an unknown cause. So the zero of these shifts is unsure by about that much, and those from the blank were mostly more negative than the measured ones.", "threshold_shift_of_all_cells_V": {"mean": -0.766, "standard_error": 0.071, "cells": 128, "mean_from_the_stack_with_no_layer": -0.356}, "r2SCAN": {"vacuum_step_hafnia_less_silica_eV": -0.559, "slab_gap_eV": 4.093, "highest_filled_state_shares": {"O": 0.96, "Si": 0.01, "Hf": 0.02, "Sm": 0.01, "Pm": 0.01}, "lowest_empty_state_shares": {"O": 0.47, "Si": 0.02, "Hf": 0.39, "Sm": 0.04, "Pm": 0.08}, "threshold_shift_V": -0.967, "largest_force_left_eV_per_angstrom": 0.117, "dopants": {"Pm": {"effective_coordination_number": 5.32, "oxygen_bond_angstrom": 2.365, "share_of_its_oxygens_on_Si": 0.56, "share_of_its_oxygens_on_Hf": 0.41}, "Sm": {"effective_coordination_number": 5.31, "oxygen_bond_angstrom": 2.324, "share_of_its_oxygens_on_Si": 0.6, "share_of_its_oxygens_on_Hf": 0.24}}, "Si_O_Si_bridges": 38, "oxygens_on_one_Si": 20, "O_O_bonds": 0}, "structure_from_the_learned_potentials": {"cell_angstrom": [10.5, 10.5, 31.0], "elements": "O O Si Si O O O O O Si O O O Si Si Si O O Si O Si O O Si O Si O Si O O O O O O O Si Si O Si O Si Si Si O O O Si Si O Si O O O O Si O O Si O O O O O O Si O O O O O Si O Hf O O O O Hf Hf Hf O O O O O Hf O Hf O Hf O O O O Hf Hf O O Hf O O O Hf Hf Hf O O O O Hf O O Hf O O Hf Hf O O O O O O O O Hf O Hf O O O O Hf O O O Hf Hf O Hf O O Hf O O Sm O O O Pm Pm Pm O O O O O O O O Pm O O O O Sm Pm Sm O O Sm Sm Pm Sm", "tags": "010111000101001111101011001110110110000000100001010000011011101101010011221212221111212121112222121211121222112221121122122111121112122122211212111111111111111111111111111111", "positions_angstrom": [[4.548, 9.423, 6.422], [9.938, 3.546, 9.418], [1.286, 8.733, 9.031], [0.682, 2.551, 9.894], [5.228, 4.356, 13.169], [3.589, 0.494, 10.584], [8.358, 1.677, 8.592], [8.595, 7.397, 7.886], [8.01, 4.345, 7.697], [4.301, 6.74, 10.403], [7.079, 8.586, 5.932], [0.364, 1.851, 11.296], [4.397, 6.359, 8.809], [4.321, 5.8, 7.312], [8.069, 7.633, 14.619], [4.464, 9.052, 15.892], [8.84, 8.588, 10.427], [4.322, 1.764, 13.347], [9.505, 5.001, 11.464], [0.946, 1.65, 8.574], [9.327, 7.361, 9.404], [2.76, 8.645, 8.344], [5.949, 1.272, 9.817], [4.329, 3.173, 12.569], [8.089, 6.135, 5.706], [7.242, 4.876, 6.353], [9.841, 10.019, 12.553], [4.386, 1.731, 9.9], [8.119, 8.029, 12.969], [6.336, 0.711, 5.45], [3.858, 8.282, 10.785], [3.086, 5.805, 11.039], [6.229, 2.314, 7.49], [6.938, 6.451, 14.648], [2.724, 3.729, 12.618], [0.662, 1.818, 6.963], [0.393, 9.435, 6.356], [3.767, 2.085, 8.424], [6.037, 2.273, 5.892], [2.039, 2.406, 6.388], [8.977, 3.139, 8.161], [6.831, 1.205, 8.49], [2.962, 9.595, 11.15], [0.237, 0.528, 6.057], [6.647, 10.227, 7.869], [4.456, 2.57, 5.751], [3.451, 2.866, 7.007], [8.528, 9.269, 11.938], [1.895, 8.942, 5.914], [2.144, 4.52, 11.268], [9.952, 2.892, 6.878], [6.951, 3.549, 5.38], [3.434, 4.455, 7.289], [9.718, 8.455, 5.763], [8.378, 7.651, 6.298], [4.515, 2.972, 10.95], [2.031, 3.482, 10.033], [3.227, 8.516, 6.77], [7.379, 10.417, 12.077], [0.615, 4.91, 11.528], [4.752, 0.181, 15.922], [3.613, 6.975, 6.442], [1.71, 6.38, 13.945], [5.632, 6.475, 11.234], [6.135, 9.835, 6.372], [8.97, 6.014, 10.268], [0.512, 7.299, 9.208], [9.235, 5.668, 12.929], [0.296, 9.447, 7.969], [5.799, 5.492, 6.746], [2.806, 5.061, 17.233], [1.494, 9.434, 10.441], [1.485, 0.138, 24.09], [5.32, 8.892, 23.611], [6.489, 7.143, 21.991], [0.117, 0.142, 25.563], [9.054, 3.675, 21.852], [9.322, 1.888, 25.19], [1.485, 7.138, 24.089], [9.322, 8.886, 25.193], [7.935, 7.093, 17.643], [8.926, 5.119, 19.741], [6.31, 3.429, 17.122], [8.393, 3.794, 11.608], [5.365, 7.141, 25.569], [5.207, 5.64, 21.398], [8.177, 0.138, 25.618], [2.314, 6.967, 19.909], [2.597, 1.888, 23.806], [10.186, 5.466, 21.439], [0.99, 5.284, 19.808], [4.229, 10.382, 21.329], [0.118, 7.141, 25.563], [8.177, 3.639, 25.617], [4.07, 8.887, 25.194], [6.734, 7.138, 24.095], [3.714, 2.23, 20.48], [0.07, 5.394, 23.606], [2.537, 0.362, 20.357], [7.845, 1.888, 23.807], [1.333, 7.032, 21.878], [6.657, 9.291, 19.585], [7.683, 3.694, 20.334], [1.485, 3.638, 24.089], [5.665, 8.87, 21.298], [8.177, 7.137, 25.62], [5.366, 0.14, 25.568], [7.846, 5.389, 23.806], [5.459, 8.338, 17.011], [5.339, 1.689, 21.545], [7.848, 8.888, 23.807], [5.366, 3.64, 25.569], [4.069, 5.388, 25.195], [9.369, 10.489, 21.126], [1.158, 3.59, 21.896], [4.07, 1.887, 25.196], [8.023, 0.375, 19.59], [6.154, 5.062, 19.756], [0.071, 8.893, 23.606], [5.319, 5.393, 23.612], [2.976, 0.22, 18.43], [0.117, 3.64, 25.561], [2.925, 3.639, 25.617], [9.364, 7.297, 21.334], [0.96, 10.364, 15.149], [10.294, 1.936, 21.463], [1.642, 9.015, 20.185], [6.734, 0.137, 24.096], [1.15, 1.879, 19.94], [6.242, 3.644, 21.926], [10.372, 2.751, 14.027], [2.925, 0.138, 25.618], [7.413, 8.98, 17.405], [0.07, 1.893, 23.604], [2.598, 8.889, 23.803], [1.234, 0.277, 22.021], [9.321, 5.388, 25.191], [6.734, 3.639, 24.095], [5.319, 1.894, 23.611], [2.276, 3.648, 20.075], [9.15, 9.75, 18.336], [2.924, 7.138, 25.616], [0.047, 8.837, 21.525], [2.597, 5.389, 23.805], [9.569, 7.203, 15.142], [5.946, 0.219, 13.9], [2.952, 8.484, 16.014], [2.977, 3.638, 18.098], [6.43, 1.919, 19.875], [1.692, 1.35, 13.557], [0.74, 8.48, 13.859], [4.897, 1.706, 17.805], [7.468, 1.74, 14.342], [3.371, 5.086, 20.931], [4.964, 8.661, 14.365], [6.668, 0.168, 21.955], [1.296, 5.177, 16.667], [9.152, 4.385, 16.408], [0.941, 7.458, 18.377], [7.182, 0.706, 17.587], [3.89, 6.445, 14.108], [7.688, 9.043, 15.383], [8.975, 2.192, 19.762], [2.605, 9.717, 12.708], [4.261, 7.499, 20.69], [6.991, 5.552, 12.591], [5.968, 5.757, 17.438], [9.905, 5.921, 17.914], [3.942, 5.178, 16.054], [3.354, 6.17, 18.325], [8.902, 1.816, 12.601], [8.05, 2.502, 16.288], [1.22, 9.504, 17.415], [0.006, 4.958, 14.717]]}, "structure_after_r2SCAN": {"cell_angstrom": [10.5, 10.5, 31.0], "elements": "O O Si Si O O O O O Si O O O Si Si Si O O Si O Si O O Si O Si O Si O O O O O O O Si Si O Si O Si Si Si O O O Si Si O Si O O O O Si O O Si O O O O O O Si O O O O O Si O Hf O O O O Hf Hf Hf O O O O O Hf O Hf O Hf O O O O Hf Hf O O Hf O O O Hf Hf Hf O O O O Hf O O Hf O O Hf Hf O O O O O O O O Hf O Hf O O O O Hf O O O Hf Hf O Hf O O Hf O O Sm O O O Pm Pm Pm O O O O O O O O Pm O O O O Sm Pm Sm O O Sm Sm Pm Sm", "tags": "010111000101001111101011001110110110000000100001010000011011101101010011221212221111212121112222121211121222112221121122122111121112122122211212111111111111111111111111111111", "positions_angstrom": [[4.548, 9.423, 6.422], [9.936, 3.524, 9.422], [1.286, 8.733, 9.031], [0.734, 2.581, 9.862], [5.096, 4.437, 13.116], [3.597, 0.536, 10.565], [8.358, 1.677, 8.592], [8.595, 7.397, 7.886], [8.01, 4.345, 7.697], [4.188, 6.841, 10.351], [7.079, 8.586, 5.932], [0.531, 1.853, 11.262], [4.397, 6.359, 8.809], [4.321, 5.8, 7.312], [7.966, 7.831, 14.436], [4.254, 9.208, 15.659], [8.853, 8.571, 10.322], [4.115, 1.869, 13.306], [9.427, 5.026, 11.31], [0.946, 1.65, 8.574], [9.341, 7.357, 9.35], [2.76, 8.645, 8.344], [5.952, 1.324, 9.817], [4.21, 3.26, 12.529], [8.089, 6.135, 5.706], [7.242, 4.876, 6.353], [9.842, 9.826, 12.533], [4.389, 1.771, 9.894], [7.848, 8.028, 12.759], [6.336, 0.711, 5.45], [3.731, 8.364, 10.78], [2.957, 5.914, 10.937], [6.229, 2.314, 7.49], [6.897, 6.59, 14.598], [2.619, 3.848, 12.53], [0.662, 1.818, 6.963], [0.393, 9.435, 6.356], [3.767, 2.085, 8.424], [6.037, 2.273, 5.892], [2.039, 2.406, 6.388], [8.977, 3.139, 8.161], [6.831, 1.205, 8.49], [2.858, 9.704, 11.135], [0.237, 0.528, 6.057], [6.647, 10.227, 7.869], [4.456, 2.57, 5.751], [3.451, 2.866, 7.007], [8.527, 9.214, 11.819], [1.895, 8.942, 5.914], [2.066, 4.605, 11.165], [9.952, 2.892, 6.878], [6.951, 3.549, 5.38], [3.434, 4.455, 7.289], [9.718, 8.455, 5.763], [8.378, 7.651, 6.298], [4.474, 3.029, 10.922], [2.023, 3.594, 9.91], [3.227, 8.516, 6.77], [7.455, 10.434, 11.801], [0.528, 4.877, 11.474], [4.724, 0.298, 15.656], [3.613, 6.975, 6.442], [1.736, 6.683, 13.558], [5.433, 6.596, 11.3], [6.135, 9.835, 6.372], [8.927, 5.975, 10.082], [0.512, 7.299, 9.208], [9.18, 5.809, 12.709], [0.296, 9.447, 7.969], [5.799, 5.492, 6.746], [2.854, 5.383, 16.754], [1.43, 9.54, 10.38], [1.457, 0.575, 23.508], [5.292, 9.329, 23.029], [6.446, 7.566, 21.424], [0.088, 0.578, 24.981], [9.007, 4.065, 21.278], [9.294, 2.324, 24.609], [1.456, 7.575, 23.507], [9.294, 9.323, 24.611], [7.78, 7.437, 17.202], [8.887, 5.52, 19.222], [6.315, 3.731, 16.648], [8.32, 3.839, 11.474], [5.337, 7.578, 24.987], [5.186, 6.047, 20.814], [8.148, 0.574, 25.037], [2.283, 7.391, 19.36], [2.568, 2.325, 23.225], [10.149, 5.872, 20.875], [0.958, 5.707, 19.266], [4.179, 10.831, 20.854], [0.089, 7.578, 24.982], [8.148, 4.075, 25.036], [4.041, 9.323, 24.612], [6.705, 7.575, 23.513], [3.644, 2.672, 20.019], [0.041, 5.83, 23.024], [2.518, 0.844, 19.86], [7.816, 2.325, 23.225], [1.302, 7.479, 21.308], [6.512, 9.665, 19.094], [7.637, 4.098, 19.741], [1.456, 4.075, 23.508], [5.542, 9.268, 20.8], [8.148, 7.574, 25.038], [5.337, 0.577, 24.986], [7.817, 5.826, 23.224], [5.265, 8.483, 16.741], [5.293, 2.125, 20.989], [7.819, 9.324, 23.225], [5.337, 4.077, 24.987], [4.04, 5.824, 24.613], [9.332, 10.938, 20.661], [1.12, 4.024, 21.325], [4.041, 2.324, 24.614], [7.912, 0.738, 19.191], [6.125, 5.466, 19.175], [0.042, 9.329, 23.025], [5.29, 5.83, 23.03], [2.958, 0.698, 17.948], [0.088, 4.076, 24.98], [2.896, 4.076, 25.036], [9.342, 7.717, 20.765], [0.797, 10.766, 15.044], [10.25, 2.372, 20.889], [1.616, 9.488, 19.647], [6.706, 0.574, 23.514], [1.098, 2.328, 19.363], [6.226, 4.072, 21.349], [10.28, 2.816, 13.868], [2.896, 0.574, 25.036], [7.186, 9.292, 17.085], [0.041, 2.33, 23.023], [2.57, 9.325, 23.221], [1.198, 0.73, 21.461], [9.293, 5.825, 24.61], [6.705, 4.075, 23.513], [5.29, 2.33, 23.029], [2.257, 4.092, 19.509], [9.038, 10.046, 17.986], [2.895, 7.574, 25.035], [0.006, 9.264, 20.946], [2.569, 5.825, 23.223], [9.506, 7.532, 14.911], [5.882, 0.217, 13.621], [2.675, 8.905, 15.789], [3.06, 3.93, 17.551], [6.33, 2.318, 19.297], [1.653, 1.516, 13.445], [0.842, 8.707, 13.982], [4.916, 2.03, 17.293], [7.336, 1.887, 13.997], [3.347, 5.481, 20.434], [4.707, 8.69, 14.147], [6.66, 0.602, 21.346], [1.338, 5.477, 16.238], [9.164, 4.696, 15.97], [0.966, 7.904, 17.864], [7.082, 0.98, 17.162], [3.878, 6.616, 13.584], [7.464, 9.287, 15.015], [8.891, 2.557, 19.177], [2.482, 9.908, 12.67], [4.2, 7.914, 20.153], [6.942, 5.588, 12.54], [5.948, 6.025, 16.879], [9.848, 6.389, 17.358], [3.964, 5.565, 15.569], [3.352, 6.458, 17.878], [8.869, 1.788, 12.374], [8.151, 2.718, 15.906], [1.105, 10.031, 17.184], [0.136, 5.057, 14.31]]}, "notes_on_the_results": {"known_limit": "Where our DFT code holds a lanthanide's 4f shell in the core, it uses pslibrary's PAW files with an added f projector. That projector was set by agreement with VASP, so a repeat in VASP isn't wholly independent. "}, "run_times": ["melt and quench of 2 cells with the learned potential PET-MAD, 64 runs (174 atoms): 3,325 to 5,804 s each on 4 vCPUs (AMD EPYC, Intel Xeon).", "r²SCAN relaxation in our DFT code, 128 runs (174 atoms): 193 to 1,130 s each on 16 vCPUs (AMD EPYC, Intel Xeon).", "HSE06 single point in our DFT code, 4 runs (174 atoms): 570 to 1,102 s each on 16 vCPUs (AMD EPYC, Intel Xeon)."]}